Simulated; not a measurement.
{"formula": "AlAsO3", "space_group": "R-3", "property": "orbital make-up of the electronic states", "method": {"name": "r²SCAN+rVV10, with Löwdin's projections of the states", "program": "our DFT code", "known_error": "In our tests on 61 crystals, our DFT code and VASP agreed within 0.05 eV on a centre and 1 point on a share nine times in ten, but another choice of orbitals often changes a share by 10 to 60% of itself, and typically moves a centre by 0.1 eV, or by 0.3 for an early metal's d and 0.7 for a metal's p."}, "notes": ["Our DFT code projects the states on free atoms' orbitals, made orthogonal by Löwdin's method, and our own script averages over energy, so counts and shares are approximate.", "A shell's centre is the mean energy of the middle 80% of its filled states, over all its element's atoms, and its marks are the means around their 10% and 90% points. Its count includes its share of the bonds, so a formally empty shell has one too.", "What a shell has below the lowest energy that is counted, as in the 2s bands of N, O and F, is left out, so its count can be short.", "Energies are from the valence-band top, and states are counted down to −12 eV, or −17 for As 4s. A shell may have gaps between its marks, so its centre is a mean and needn't be a level. Weight in a distant band can pull a mark far out, and the centre too.", "The shares of the highest filled and the lowest empty state are means over any states that are degenerate with them. Those within 0.3 eV can differ, since a flatter band nearby can outweigh that state.", "The rest of the states lies in shells that aren't named, such as most elements' outer s, or in no orbital, as between the atoms.", "The remaining notes are on the crystal's structure and ground state.", "The gap in r²SCAN+rVV10 is typically 20 to 30% too narrow, by our tests."], "values": {"filled_shells": {"Al 3p": {"electrons_per_atom": 0.7, "centre_eV": -4.79, "lower_mark_eV": -8.0, "upper_mark_eV": -2.0}, "As 4s": {"electrons_per_atom": 1.4, "centre_eV": -7.38, "lower_mark_eV": -10.5, "upper_mark_eV": -0.8}, "As 4p": {"electrons_per_atom": 1.7, "centre_eV": -4.06, "lower_mark_eV": -6.9, "upper_mark_eV": -0.9}, "O 2p": {"electrons_per_atom": 5.1, "centre_eV": -3.64, "lower_mark_eV": -7.5, "upper_mark_eV": -1.2}}, "shares_within_0.3_eV_of_the_valence_band_top_percent": {"O 2p": 63, "As 4p": 18, "As 4s": 17, "Al 3p": 1, "the rest": 2}, "shares_within_0.3_eV_of_the_conduction_band_bottom_percent": {"As 4p": 62, "O 2p": 14, "Al 3p": 3, "the rest": 20}, "shares_of_the_highest_filled_state_percent": {"O 2p": 53, "As 4p": 23, "As 4s": 22, "the rest": 1}, "shares_of_the_lowest_empty_state_percent": {"As 4p": 62, "O 2p": 14, "Al 3p": 3, "the rest": 20}}, "structure": {"cell": {"a": 4.748, "c": 18.953}, "sites": [["Al", "6c", 0, 0, 0.1668], ["As", "6c", 0, 0, 0.4013], ["O", "18f", 0.0004, 0.3375, 0.5548]], "relaxed_in": "r²SCAN+rVV10", "starting_structure": "a calculated one from the Alexandria database"}, "ground_state": {"method": "r²SCAN+rVV10", "program": "our DFT code", "energy_above_hull_meV_per_atom": 1, "magnetic_order": "none"}, "run_times": {"this_property": ["Our DFT code, r²SCAN+rVV10 single point with density of states (10 atoms, 6×6×6 k-mesh, 14×14×14 k-mesh for the density of states): 16 s on 16 vCPUs (AMD EPYC)."]}}